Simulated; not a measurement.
{"formula": "Ag2HgNpO6", "space_group": "P-1", "property": "refractive index and optical absorption", "method": {"name": "r²SCAN by independent particles, moved to HSE06's gap, without excitons, local fields, phonons or spin–orbit coupling", "program": "dft", "known_error": "We have no test on magnets, and in our tests on 54 other crystals with direct gaps over 1.2 eV, it missed the refractive index measured below the gap by 3% on average."}, "notes": ["The onsets share the error of HSE06's gap. We have no test on such magnets, and in our tests on 44 magnetic insulators of 3d metals HSE06 missed the measured gap by 0.7 eV on average.", "The remaining notes are on the crystal's structure and ground state.", "r²SCAN can choose the wrong magnetic order, or give one to a crystal that really has none."], "caution": "The crystal's structure or ground state is in some doubt; see the notes after the results.", "structure": {"cell": {"a": 5.451, "b": 5.774, "c": 6.247, "alpha": 112.01, "beta": 111.75, "gamma": 100.57}, "sites": [["Ag", "2i", 0.2165, 0.8011, 0.5211], ["Hg", "1a", 0, 0, 0], ["Np", "1e", 0.5, 0.5, 0], ["O", "2i", 0.0898, 0.1016, 0.7591], ["O", "2i", 0.298, 0.6649, 0.8208], ["O", "2i", 0.3943, 0.6354, 0.2651]], "relaxed_in": "r²SCAN", "starting_structure": "a calculated one from the Alexandria database"}, "values": {"refractive_index_at_long_wavelengths": 3.05, "electronic_permittivity": 9.33, "refractive_index_at_589_nm": 2.9, "refractive_index_at_589_nm_by_polarisation": {"at 52° from a": 2.41, "at 29° from b": 3.09, "at 12° from c": 3.15}, "birefringence_at_long_wavelengths": 1.516, "birefringence_at_589_nm": 0.74, "abbe_number": null, "onset_of_direct_absorption_at_1_per_μm_eV": 0.91, "onset_above_band_gap_eV": 0.13, "onset_of_direct_absorption_at_10_per_μm_eV": 0.94, "direct_absorption_at_589_nm_per_μm": 14, "efficiency_of_an_ideal_solar_cell_0.5_μm_thick_by_direct_absorption_percent": 23.7}, "ground_state": {"method": "r²SCAN", "program": "dft", "energy_above_hull_meV_per_atom": 58, "magnetic_order": "antiferromagnetic"}, "notes_on_the_results": {"notes": ["Every transition is moved up by 0.53 eV, which makes the least direct gap 0.91 eV, as in HSE06. The band gap in HSE06 is 0.78 eV, and without phonons nothing is absorbed between the two.", "The transition across r²SCAN's least direct gap is weak: its Kane energy 2|p|²/m is 0.06 eV, as a mean over polarisations. No transition at that point up to 3.0 eV higher has a mean Kane energy of 1 eV. But absorption is strong just above that gap, so the transition across the least direct gap doesn't describe the edge.", "Some polarisation reaches 1 per μm at 0.91 eV, and at 1.01 eV all of them do, a spread of 0.10 eV. The first polarisation lies at 42° from b and the last at 44° from a, 90° apart.", "Up to 8 eV, the mean ε₂, smoothed by 0.1 eV, has 5 peaks, of which the lowest in energy and the most prominent are 14 at 1.1 eV, 5.0 at 2.2 eV, 4.5 at 3.2 eV and 4.7 at 4.8 eV.", "Light of 589 nm lies above the direct gap, so the index there is the real part of a complex one, which we haven't tested and which can change fast with the wavelength. The mean index doesn't rise from 656 nm to 486, where it is 2.58 and 2.28, so it has no Abbe number.", "Sunlight (AM1.5G) offers 55.6 mA/cm² above the band gap of 0.78 eV, of which a film 500 nm thick on a mirror, with no reflection at its front, absorbs 51.6 by direct transitions. With only the radiative loss of a perfect absorber with that gap, a film's efficiency would be 23.7%. That is as uncertain as the absorption near the edge.", "The shift exceeds the gap that it corrects, so the strength of the absorption near the edge is uncertain. Where that absorption is strong, the index is uncertain too, even at long wavelengths. In a magnet one shift for all transitions is crude, and those within an ion's own shell, which colour many such crystals, are missing. If p, d or f levels of Hg and Np form a band edge, spin–orbit coupling mixes them, which can brighten a weak or forbidden transition, though not one that parity forbids, and can shrink the spread between polarisations. r²SCAN misplaces the f levels of Np, so the transitions from or to them are unreliable.", "The remaining notes are on the crystal's structure and ground state.", "In r²SCAN, a gap as narrow as this crystal's is often half the real one, or less."]}, "run_times": {"this_property": ["HSE06 single point with band energies, 3 runs (20 atoms, 24 k-points, spin-polarised): from 5.3 min to 11 min (both of those: bands at 5 k-points) on 16 vCPUs, summing to 23 min.", "PBEsol+U single point, 6 runs (20 atoms, 8 k-points, spin-polarised): 21 to 33 s each on 4 vCPUs (Intel Xeon), summing to 2.5 min.", "PBEsol+U search for the lowest filling of the orbitals (20 atoms, 8 k-points, spin-polarised, light settings): 3.6 min on 4 vCPUs (Intel Xeon).", "r²SCAN single point with independent-particle optics, 2 runs (20 atoms, 320 k-points, spin-polarised): 4.4 min (1 k-point for the optics, 48 empty bands) and 69 min (89 empty bands, k·p interpolation between the k-points) on 16 vCPUs (Intel Xeon).", "Together these used 26 vCPU-hours."]}}